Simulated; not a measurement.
{"formula": "MgAl2O4", "space_group": "Fd-3m", "property": "the optical frequencies, with the atoms that move in each", "method": {"name": "lattice dynamics at Γ, starting from the crystal as relaxed in BEEF-vdW", "program": "VASP 6.6.1", "run_in": "BEEF-vdW", "as_run": ["VASP calculated the vibrations at Γ from displacements in BEEF-vdW, for the relaxed crystal."], "in_general": "The harmonic frequencies at the zone centre of the primitive cell are calculated in the ground state's own method and magnetic order, for a metal or an insulator. They leave out the longitudinal shift, anharmonicity and the rest of the zone, so they can't show that a crystal is stable. Against 15 or more crystals' measurements, r²SCAN's and HSE06's highest frequency was typically 2 or 3% off, more if soft. Our DFT code gives the force constants, or VASP the forces on displaced atoms, from which our own scripts take them. The scripts impose the crystal's symmetry and the acoustic sum rule, and find the modes."}, "notes": ["VASP calculated the vibrations at Γ from displacements in BEEF-vdW, for the relaxed crystal."], "values": {"lowest_optical_vibration_at_Γ_in_cm⁻¹": 254, "highest_vibration_at_Γ_without_the_longitudinal_shift_in_cm⁻¹": 738}, "structure": {"origin_choice": 2, "cell": {"a": 8.182}, "sites": [["Mg", "8a", 0.125, 0.125, 0.125], ["Al", "16d", 0.5, 0.5, 0.5], ["O", "32e", 0.2637, 0.2637, 0.2637]], "relaxed_in": "BEEF-vdW", "starting_structure": "a measured one from the Crystallography Open Database"}, "notes_on_the_results": {"notes": ["Optical vibrations at Γ in cm⁻¹, each with the element that has the largest share of its kinetic energy: 254 (×3, 83% Al), 298 (×3, 51% Mg), 303 (×3, 70% Mg), 323 (×3, 100% O), 372 (×2, 100% Al), 387 (×2, 100% O), 430 (×3, 83% O), 445 (×3, 50% Al), 533 (×3, 75% O), 561 (×3, 44% Al), 580 (×2, 100% O), 631 (98% Al), 641 (×3, 95% O), 642 (×3, 59% O), 726 (98% O), 738 (100% O). In a polar crystal these are the transverse frequencies.", "Each element's frequency in cm⁻¹, if one of its atoms moved in every primitive cell, all in step, with the other atoms held, as a root mean square over sites and directions: Mg 384, Al 429 and O 504. The root mean square of all the frequencies at Γ, with the three acoustic ones as zero, is 468 cm⁻¹."]}, "run_times": {"this_calculation": ["VASP, BEEF-vdW forces in one displaced cell for Γ phonons, 6 runs (14 atoms, 4×4×4 k-mesh): 67 s to 2.4 min each on 16 vCPUs, summing to 9.5 min."]}}